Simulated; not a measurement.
{"formula": "Cs2CaCuBr5", "space_group": "Cmc2_1", "property": "electric field gradients and quadrupole couplings", "method": {"name": "r²SCAN+rVV10", "program": "dft", "known_error": "In our tests on 74 crystals, 83 quadrupole couplings of various elements lay typically 10% from the measured ones, and within 25% four times in five, though small ones can be far off."}, "notes": ["The gradients are for atoms at rest. Vzz is the tensor's principal value of largest size. A coupling is the size of eQVzz/h, for the isotope's tabulated quadrupole moment Q (Stone, IAEA, INDC(NDS)-0833, 2021). A site's number counts its element's sites in the structure's order.", "The remaining notes are on the crystal's structure and ground state.", "r²SCAN binds monovalent Cu in halides too weakly against divalent Cu and the metal, by 0.3 to 0.5 eV for each Cu atom in our tests against measurement. So it makes the real CuCl, CuBr and CuI unstable, and halides with less Cu too stable.", "r²SCAN+rVV10 puts Cu's and Ag's filled d levels too high, so such a compound's gap is typically 1 to 2 eV too narrow, and can close."], "caution": "Some of these results are doubtful; see the notes after them.", "structure": {"cell": {"a": 4.329, "b": 19.605, "c": 14.725}, "sites": [["Cs", "4a", 0, 0.1252, 0], ["Cs", "4a", 0, 0.1274, 0.3544], ["Ca", "4a", 0, 0.1826, 0.6704], ["Cu", "4a", 0, 0.4466, 0.2735], ["Br", "4a", 0, 0.0355, 0.6903], ["Br", "4a", 0, 0.3135, 0.0393], ["Br", "4a", 0, 0.3172, 0.307], ["Br", "4a", 0, 0.3267, 0.6769], ["Br", "4a", 0, 0.4993, 0.42]], "relaxed_in": "r²SCAN+rVV10", "starting_structure": "a calculated one from the Alexandria database"}, "values": {"sites": {"Cs1": {"Vzz_1e21_V_per_m2": -7.62, "asymmetry": 0.16, "isotope": "133Cs", "quadrupole_coupling_size_MHz": 0.632, "highest_NQR_line_MHz": 0.135}, "Cs2": {"Vzz_1e21_V_per_m2": -5.74, "asymmetry": 0.24, "isotope": "133Cs", "quadrupole_coupling_size_MHz": 0.476, "highest_NQR_line_MHz": 0.101}, "Ca": {"Vzz_1e21_V_per_m2": -1.34, "asymmetry": 0.81, "isotope": "43Ca", "quadrupole_coupling_size_MHz": 1.32, "highest_NQR_line_MHz": 0.263}, "Cu": {"Vzz_1e21_V_per_m2": 3.13, "asymmetry": 0.61, "Vzz_axis": "towards a neighbouring Br", "isotope": "63Cu", "quadrupole_coupling_size_MHz": 16.6, "highest_NQR_line_MHz": 8.83}, "Br1": {"Vzz_1e21_V_per_m2": 15.4, "asymmetry": 0.34, "isotope": "79Br", "quadrupole_coupling_size_MHz": 115, "highest_NQR_line_MHz": 58.4}, "Br2": {"Vzz_1e21_V_per_m2": -8.46, "asymmetry": 0.34, "isotope": "79Br", "quadrupole_coupling_size_MHz": 63.2, "highest_NQR_line_MHz": 32.2}, "Br3": {"Vzz_1e21_V_per_m2": 5.81, "asymmetry": 0.81, "isotope": "79Br", "quadrupole_coupling_size_MHz": 43.4, "highest_NQR_line_MHz": 23.9}, "Br4": {"Vzz_1e21_V_per_m2": 5.35, "asymmetry": 0.8, "isotope": "79Br", "quadrupole_coupling_size_MHz": 40.0, "highest_NQR_line_MHz": 22.0}, "Br5": {"Vzz_1e21_V_per_m2": 16.3, "asymmetry": 0.25, "isotope": "79Br", "quadrupole_coupling_size_MHz": 122, "highest_NQR_line_MHz": 61.5}}}, "ground_state": {"method": "r²SCAN+rVV10", "program": "dft", "energy_above_hull_meV_per_atom": 36, "magnetic_order": "none"}, "notes_on_the_results": {"notes": ["By Löwdin's projections, Cu's d orbitals hold 9.91 electrons, and dxy + dx²−y² − (dxz + dyz)/2 − dz² is 0.00, with z along the axis of Vzz. These counts move charge from anions to cations, so they compare only between sites with like neighbours, and to about 0.03 electron. A positive imbalance makes Vzz more positive, but uneven p orbitals, which aren't counted, often outweigh it.", "Where the asymmetry is near 1, Vzz's sign and axis say little.", "The remaining notes are on the crystal's structure and ground state.", "The crystal's relaxation moved far from the starting structure."]}, "run_times": {"this_property": ["r²SCAN+rVV10 single point with electric field gradients (18 atoms, 80 k-points): 57 s on 16 vCPUs (Intel Xeon).", "r²SCAN+rVV10 single point (18 atoms, 80 k-points): 60 s on 16 vCPUs (Intel Xeon).", "Together these used 31 vCPU-minutes."]}}